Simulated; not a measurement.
{"series": "Guests put into the same voids of amorphous Ni₅₀Zr₅₀, in which only the guest changes", "guest": "Au", "host": "amorphous Ni₅₀Zr₅₀", "what": "One extra Au atom, put in turn into each cell's roomiest void and the roomiest that lies 4.5 Å or more from that, and the lowest way that was found out of the place in which it comes to rest. That can be the site of a host atom, which it has pushed away. These are single hops, often uphill or with neighbours moving too, and not a path across the film.", "method": "Plane-wave PAW DFT in our DFT code, in neutral cells at the host's own lattice, with a Gaussian smearing of 0.1 eV and no vibrational terms. r²SCAN relaxed the atoms to about 0.025 eV/Å, and ran climbing-image elastic bands to 0.06, at the one k-point (¼, ¼, ¼) and without the program's default test that a top has only one unstable direction. Its energies are single points with a search for lower electronic states, on a shifted 2×2×2 mesh, with a smooth cutoff centred on 510 eV, and are extrapolated to no smearing. PBEsol and RPBE have the same structures, scaled to the host's volume in that functional, with no relaxation or search of their own, so a very low barrier can come out negative. They start from r²SCAN's state, or for a foreign guest from V to Ni afresh, with a moment on it.", "search": "The learned potential PET-MAD-S 1.6 let the guest fall, up to six times, to any lower state that it found within 2 Å or behind a barrier under 0.3 eV. It then pulled it in up to 16 directions until it rested in a well 2 Å or more away, and relaxed up to six of those paths. r²SCAN ran up to four of the lowest. From r²SCAN's start, the learned potential PET-MAD then made bands to up to 32 points around the guest, and r²SCAN ran up to three of the lowest. Where r²SCAN met a lower start, both searches proposed again from there, for up to six rounds in all. r²SCAN's lowest band from the last start that moves the guest 1.8 Å or more is given, with any that ends in a well preferred. In 1 of the voids a like guest's result pointed to a much lower path or site, so its path, or its whole structure with this guest in its place, was tried too, with more rounds from any lower start. ", "definitions": "The solution energy is the cell's with the guest, less the host's and that of an atom of the guest's element. Where the host relaxed to a lower state once the guest was taken out, that state is the reference (host_settled_by_eV). The barrier is the path's top over its start, and the top over the element is the sum of those two. Any settling of the glass along the path counts in its top and end. An element's reference is its crystal, relaxed in each functional: face-centred cubic Au. A rate is (kT/h) exp(−barrier/kT), with that prefactor assumed, for a guest that is already at the start. It ignores the hop back, and so is no rate of diffusion. Neighbours lie within 0.45 Å of the sum of the two covalent radii. Charges and volumes are Bader's, and are null where the program warned of unstable basins at or beside the guest, and for Be, whose charges proved erratic. Moments are Hirshfeld's, and in a host that is otherwise no magnet a small one on the cell alone may be an artefact. atoms_near lists those within 3.6 Å of the guest, by their x, y and z from it in Å. band is at the one k-point, and gives each image's distance of the guest from its start in Å, and its energy in eV. Of the other bands, an unfinished one was usually stopped as too high, so its top is no saddle, and one to no well ends under 0.05 eV below its top. band's_warnings are the program's own codes. estimated_change_at_a_relaxed_volume_eV comes from the pressures and the bulk modulus, and isn't included in any value.", "lab_check": "This missed its check. In 16 scored cases in glasses of metals alone, the main method's mean barrier was on average 48% from the measured activation energy of diffusion (Hahn et al., 1987; Dörner and Mehrer, 1991; Sharma et al., 1994; Faupel et al., 2003; Rigoni et al., 2024), and too low in all, where our mark was 20%. So these single hops' barriers and rates shouldn't be taken for those of long-range diffusion. Changes between guests in one glass were off by a mean of 0.18 eV, or 65% of their measured size, and 8 of the 8 over 0.3 eV had the right sign. Ag's mean barrier in CuZr was 32% over a doubtful measurement that we had set aside beforehand. No solution energy was checked.", "known_errors": "Sites differ, so in nitrides and carbides a case's mean solution energy has a standard error of about 0.24 eV (34% of its typical size), and its mean barrier one of 0.23 eV (18%). In other hosts those are 0.16 eV (26%) and 0.18 eV (16%). A missed path leaves a barrier too high, and a missed site leaves a solution energy too high and usually its barrier too low. A settling of the glass that no run exposed counts as binding, and leaves a solution energy too low. The later rounds of the search lowered the first round's top by over 0.1 eV in 161 of 791 voids. In 5% of hops the motion across the top is chiefly the host's, so the barrier of the guest's own step may differ. In 15 cases, a search twice as hard from another seed moved 90 solution energies by a mean of 0.24 eV (31% of their mean size): 22 down and 14 up by over 0.1 eV, and at worst by 2.0. It moved 88 barriers by a mean of 0.29 eV (22% of their mean size): 22 down and 24 up by over 0.1 eV, and at worst by 2.5. It moved those 15 cases' mean barriers by a mean of 0.16 eV (12% of their mean size). Going from the one k-point to the mesh moved 1309 barriers of voids and vacancies by a mean of 0.05 eV (5% of their mean size), and a 3×3×3 mesh then moved 16 voids' barriers by a mean of 0.02 eV (1% of their mean size). VASP's r²SCAN, on the same structures, differed from 23 barriers by a mean of 0.005 eV (0.5% of their mean size). The test of a top's order left 13 voids' barriers unchanged, 12 of them in metallic glasses. Three more, in trial cells of nitrides, gave no comparison, as the repeat found a lower start. No larger cell was tried.", "the_host": {"cells": "3 periodic cells with no surface, chosen from four or five for a low energy and no strong Bragg peak, though so small a cell can be partly ordered or demixed. Learned potentials quenched them from the melt (NEP89, under 1 GPa, at about 1, 20 and 30 K/ps). The learned PET-MAD-S 1.6 annealed each briefly and kept whichever of 380 or more local disturbances, swaps of unlike atoms among them, lowered it, and r²SCAN relaxed it to about zero stress. Such a glass can still settle further, and a deposited film can be more porous, less pure or crystalline.", "atoms_in_a_cell": {"Ni": 50, "Zr": 50}, "in_r²SCAN_without_spin": {"density_g_cm3": 7.52, "one_cell's_rough_bulk_modulus_GPa": 140, "states_at_the_Fermi_level_per_eV_and_atom": 0.84, "mean_Bader_charges_e": {"Ni": -1.28, "Zr": 1.28}}}, "over_the_voids": {"solution_energy_eV": {"count": 6, "mean": {"r²SCAN": -0.63, "PBEsol": -0.6, "RPBE": -0.52}, "r²SCAN's_range": [-1.08, -0.2], "r²SCAN's_standard_error": 0.13, "methods'_agreement_beyond_0.05_eV": {"on_each_member's_sign": {"agree": 6, "disagree": 0}, "on_each_pair's_order": {"agree": 14, "disagree": 0, "too_close_to_tell": 1}}}, "barrier_eV": {"count": 6, "mean": {"r²SCAN": 1.09, "PBEsol": 1.08, "RPBE": 0.99}, "r²SCAN's_range": [0.4], "r²SCAN's_standard_error": 0.17, "methods'_agreement_beyond_0.05_eV": {"on_each_member's_sign": {"agree": 6, "disagree": 0}, "on_each_pair's_order": {"agree": 12, "disagree": 0, "too_close_to_tell": 3}}}, "top_over_the_element_eV": {"count": 6, "mean": {"r²SCAN": 0.46, "PBEsol": 0.47, "RPBE": 0.47}, "r²SCAN's_range": [0.2, 0.71], "r²SCAN's_standard_error": 0.07, "methods'_agreement_beyond_0.05_eV": {"on_each_member's_sign": {"agree": 6, "disagree": 0}, "on_each_pair's_order": {"agree": 11, "disagree": 1, "too_close_to_tell": 3}}}}, "voids": [{"cell": 1, "took_the_site_of_a_host_atom": "Ni", "doubts": ["Some of these results are doubtful; see the notes after them."], "solution_energy_eV": {"r²SCAN": -0.72, "PBEsol": -0.71, "RPBE": -0.57}, "barrier_eV": {"r²SCAN": 1.28, "PBEsol": 1.27, "RPBE": 1.17}, "top_over_the_element_eV": {"r²SCAN": 0.56, "PBEsol": 0.56, "RPBE": 0.6}, "end_over_start_eV": {"r²SCAN": 0.08, "PBEsol": 0.09, "RPBE": 0.0}, "log10_of_the_hop's_rate_per_s": {"100 °C": {"r²SCAN": -4.4, "PBEsol": -4.3, "RPBE": -2.9, "spread": 1.5}, "400 °C": {"r²SCAN": 3.5, "PBEsol": 3.6, "RPBE": 4.4, "spread": 0.9}}, "in_r²SCAN": {"start's_distance_from_the_void_Å": 2.9, "at_the_start": {"neighbours": {"Ni": {"count": 4, "shortest_Å": 2.64, "mean_Å": 2.76}, "Zr": {"count": 8, "shortest_Å": 2.71, "mean_Å": 3.04}}, "charge_e": -1.4, "volume_Å³": 23.1, "moment_μB": 0.0, "atoms_near": "Ni -1.55 1.46 1.55; Zr 1.90 -0.10 -1.93; Ni 2.12 1.73 -0.10; Ni -0.52 -1.84 -2.00; Zr -2.60 0.64 -0.81; Zr -0.26 -0.93 2.64; Ni 0.13 2.83 0.54; Zr 2.76 -0.55 1.04; Zr 0.93 -2.87 0.00; Ni -0.47 0.27 -3.01; Zr -2.15 -2.40 -0.09; Zr -0.19 2.56 -2.03; Ni -2.99 -0.37 1.51; Zr 1.44 1.92 2.50"}, "host_atoms_displaced_over_1_Å_at_the_start": {"Ni": 2}, "rise_in_the_cell's_pressure_on_insertion_GPa": 1.49, "estimated_change_at_a_relaxed_volume_eV": {"solution_energy": -0.08, "barrier": -0.07}, "at_the_top": {"neighbours": {"Ni": {"count": 3, "shortest_Å": 2.55, "mean_Å": 2.66}, "Zr": {"count": 8, "shortest_Å": 2.67, "mean_Å": 3.01}}, "charge_e": -1.58, "volume_Å³": 23.8, "moment_μB": 0.0, "atoms_near": "Ni 0.55 0.73 -2.38; Ni 0.33 2.28 1.13; Zr 1.15 -2.22 0.93; Zr -2.32 1.43 0.50; Zr 2.50 0.95 -0.75; Ni -0.43 -2.32 -1.60; Zr -1.98 -1.80 1.01; Zr -1.94 -0.25 -2.17; Zr -0.14 0.09 3.21; Zr 0.10 3.10 -1.29; Zr 2.78 0.43 2.10"}, "moving_most_across_the_top": "Ni, 2.9 Å from the guest", "at_the_end": {"neighbours": {"Ni": {"count": 5, "shortest_Å": 2.51, "mean_Å": 2.71}, "Zr": {"count": 7, "shortest_Å": 2.75, "mean_Å": 2.97}}, "charge_e": -1.36, "volume_Å³": 22.5, "moment_μB": 0.0}, "jump_Å": 2.79, "neighbours_left_behind": 6, "other_atoms_that_moved_over_1_Å": ["Ni 2.8", "Ni 2.8"], "band": [[0.0, 0.0], [0.2, 0.38], [0.6, 0.96], [1.1, 1.17], [1.4, 1.37], [1.2, 1.08], [1.2, 1.15], [1.5, 1.08], [2.1, 0.96], [2.7, 0.39], [2.8, 0.09]], "other_bands'_tops_eV": ["1.57 (unfinished)", "1.77 (unfinished)", "1.83 (unfinished)", "1.97 (unfinished)", "2.13 (unfinished)"], "moved_with_spin": false, "rise_in_the_cell's_pressure_from_start_to_top_GPa": 0.53}, "notes_on_the_results": {"doubts": ["The motion across the top is chiefly that of other atoms, so the barrier of the hopping atom's own step may differ."]}}, {"cell": 1, "solution_energy_eV": {"r²SCAN": -1.08, "PBEsol": -0.97, "RPBE": -0.89}, "barrier_eV": {"PBEsol": 1.54, "RPBE": 1.57}, "top_over_the_element_eV": {"PBEsol": 0.57, "RPBE": 0.68}, "end_over_start_eV": {"PBEsol": 1.55, "RPBE": 1.52}, "log10_of_the_hop's_rate_per_s": {"100 °C": {"r²SCAN": -8.8, "PBEsol": -7.8, "RPBE": -8.3, "spread": 1.0}, "400 °C": {"r²SCAN": 1.1, "PBEsol": 1.7, "RPBE": 1.4, "spread": 0.6}}, "in_r²SCAN": {"start's_distance_from_the_void_Å": 1.5, "at_the_start": {"neighbours": {"Ni": {"count": 2, "shortest_Å": 2.56, "mean_Å": 2.58}, "Zr": {"count": 8, "shortest_Å": 2.78, "mean_Å": 2.96}}, "charge_e": -1.86, "volume_Å³": 25.7, "moment_μB": 0.0, "atoms_near": "Ni -0.49 2.15 1.31; Ni 1.09 0.47 2.31; Zr -2.17 -1.42 -0.99; Zr -0.50 1.33 -2.44; Zr 2.59 1.24 -0.16; Zr -1.83 -0.30 2.29; Zr 1.47 -1.08 -2.32; Zr 2.49 -1.64 0.77; Zr -0.50 -2.89 1.01; Zr -2.54 1.78 -0.23"}, "host_atoms_displaced_over_1_Å_at_the_start": {"Ni": 4, "Zr": 1}, "rise_in_the_cell's_pressure_on_insertion_GPa": 1.39, "estimated_change_at_a_relaxed_volume_eV": {"solution_energy": -0.07, "barrier": -0.01}, "at_the_top": {"neighbours": {"Ni": {"count": 5, "shortest_Å": 2.6, "mean_Å": 2.74}, "Zr": {"count": 6, "shortest_Å": 2.76, "mean_Å": 2.95}}, "charge_e": -1.23, "volume_Å³": 22.4, "moment_μB": 0.0}, "moving_most_across_the_top": "Zr, 2.8 Å from the guest", "at_the_end": {"neighbours": {"Ni": {"count": 6, "shortest_Å": 2.62, "mean_Å": 2.82}, "Zr": {"count": 7, "shortest_Å": 2.86, "mean_Å": 3.09}}, "charge_e": -1.17, "volume_Å³": 22.8, "moment_μB": 0.0}, "jump_Å": 2.4, "neighbours_left_behind": 3, "other_atoms_that_moved_over_1_Å": ["Ni 2.3", "Ni 2.2", "Ni 2.1", "Zr 2.0", "Ni 1.2", "Zr 1.0", "Zr 1.0"], "band": [[0.0, 0.0], [0.4, 0.19], [0.8, 0.49], [1.0, 0.86], [1.5, 1.18], [1.9, 1.34], [2.1, 1.42], [2.0, 1.45], [2.1, 1.48], [2.2, 1.53], [2.4, 1.42]], "band's_warnings": ["neb_end_point"], "other_bands'_tops_eV": ["1.53", "1.78", "3.40", "2.30 (unfinished)", "2.55 (unfinished)", "2.84 (unfinished)"], "moved_with_spin": false, "rise_in_the_cell's_pressure_from_start_to_top_GPa": 0.14}}, {"cell": 2, "took_the_site_of_a_host_atom": "Ni", "solution_energy_eV": {"r²SCAN": -0.86, "PBEsol": -0.83, "RPBE": -0.69}, "barrier_eV": {"r²SCAN": 1.21, "PBEsol": 1.28, "RPBE": 1.08}, "top_over_the_element_eV": {"r²SCAN": 0.35, "PBEsol": 0.45, "RPBE": 0.39}, "end_over_start_eV": {"r²SCAN": 0.93, "PBEsol": 1.02, "RPBE": 0.86}, "log10_of_the_hop's_rate_per_s": {"100 °C": {"r²SCAN": -3.5, "PBEsol": -4.3, "RPBE": -1.7, "spread": 2.6}, "400 °C": {"r²SCAN": 4.1, "PBEsol": 3.6, "RPBE": 5.1, "spread": 1.5}}, "in_r²SCAN": {"start's_distance_from_the_void_Å": 1.6, "at_the_start": {"neighbours": {"Ni": {"count": 4, "shortest_Å": 2.57, "mean_Å": 2.76}, "Zr": {"count": 8, "shortest_Å": 2.75, "mean_Å": 3.03}}, "charge_e": -1.49, "volume_Å³": 24.0, "moment_μB": 0.0, "atoms_near": "Ni 2.11 -1.04 1.04; Ni 0.23 2.58 0.76; Ni 1.29 1.67 -1.70; Zr -1.40 1.99 -1.29; Zr 2.30 -0.67 -1.43; Zr -2.43 -0.15 1.40; Zr 0.21 -2.92 0.19; Ni 0.30 -1.62 2.56; Zr 0.11 1.09 2.88; Zr -2.53 -1.16 -1.62; Zr 2.80 1.64 0.72; Zr -0.12 -0.19 -3.35"}, "host_atoms_displaced_over_1_Å_at_the_start": {"Ni": 1}, "rise_in_the_cell's_pressure_on_insertion_GPa": 1.37, "estimated_change_at_a_relaxed_volume_eV": {"solution_energy": -0.07, "barrier": -0.06}, "at_the_top": {"neighbours": {"Ni": {"count": 4, "shortest_Å": 2.42, "mean_Å": 2.65}, "Zr": {"count": 7, "shortest_Å": 2.67, "mean_Å": 3.03}}, "charge_e": -1.46, "volume_Å³": 23.5, "moment_μB": 0.0, "atoms_near": "Ni -0.86 -2.26 0.12; Ni 2.44 0.91 -0.08; Ni 1.79 -0.59 1.87; Zr -2.03 1.72 -0.19; Zr 1.70 -1.89 -1.07; Zr 0.52 2.07 1.77; Ni -2.28 -0.16 1.83; Zr 0.77 2.49 -1.51; Zr -1.12 -0.04 -2.84; Zr -0.27 -0.49 3.43; Zr -3.16 -1.43 -0.36"}, "moving_most_across_the_top": "Ni, 2.4 Å from the guest", "at_the_end": {"neighbours": {"Ni": {"count": 4, "shortest_Å": 2.52, "mean_Å": 2.67}, "Zr": {"count": 8, "shortest_Å": 2.71, "mean_Å": 3.05}}, "charge_e": -1.5, "volume_Å³": 24.1, "moment_μB": 0.0}, "jump_Å": 2.53, "neighbours_left_behind": 5, "other_atoms_that_moved_over_1_Å": ["Zr 1.6", "Ni 1.5", "Ni 1.2", "Ni 1.2", "Ni 1.1", "Zr 1.1", "Ni 1.0"], "band": [[0.0, 0.0], [0.4, 0.37], [0.8, 0.47], [1.0, 0.43], [1.0, 0.51], [1.1, 0.49], [1.2, 0.52], [1.4, 0.43], [1.8, 0.64], [2.0], [2.5, 0.73]], "other_bands'_tops_eV": ["1.77", "1.79", "1.79", "1.89 (unfinished)", "2.18 (unfinished)"], "proposed_paths_that_gave_no_band": 1, "moved_with_spin": false, "rise_in_the_cell's_pressure_from_start_to_top_GPa": 0.5}}, {"cell": 2, "solution_energy_eV": {"r²SCAN": -0.2, "PBEsol": -0.1, "RPBE": -0.09}, "barrier_eV": {"r²SCAN": 0.4, "PBEsol": 0.32, "RPBE": 0.28}, "top_over_the_element_eV": {"r²SCAN": 0.2, "PBEsol": 0.22, "RPBE": 0.19}, "end_over_start_eV": {"r²SCAN": 0.29, "PBEsol": 0.21, "RPBE": 0.18}, "log10_of_the_hop's_rate_per_s": {"100 °C": {"r²SCAN": 7.5, "PBEsol": 8.6, "RPBE": 9.0, "spread": 1.5}, "400 °C": {"r²SCAN": 10.2, "PBEsol": 10.8, "RPBE": 11.0, "spread": 0.8}}, "in_r²SCAN": {"start's_distance_from_the_void_Å": 0.5, "at_the_start": {"neighbours": {"Ni": {"count": 4, "shortest_Å": 2.57, "mean_Å": 2.68}, "Zr": {"count": 7, "shortest_Å": 2.6, "mean_Å": 2.91}}, "charge_e": -1.6, "volume_Å³": 23.6, "moment_μB": 0.0, "atoms_near": "Ni -2.54 -0.34 -0.01; Zr -0.64 2.39 -0.81; Zr 2.46 -0.81 0.47; Ni 0.76 -0.12 2.56; Ni 2.00 1.70 -0.62; Zr -0.46 -1.98 -1.91; Zr -0.81 -2.09 1.67; Ni -1.70 0.22 -2.22; Zr -1.89 0.93 2.12; Zr 1.36 0.53 -2.83; Zr 1.36 2.52 1.77"}, "host_atoms_displaced_over_1_Å_at_the_start": {}, "rise_in_the_cell's_pressure_on_insertion_GPa": 1.7, "estimated_change_at_a_relaxed_volume_eV": {"solution_energy": -0.1, "barrier": 0.01}, "at_the_top": {"neighbours": {"Ni": {"count": 2, "shortest_Å": 2.53, "mean_Å": 2.6}, "Zr": {"count": 7, "shortest_Å": 2.6, "mean_Å": 2.99}}, "charge_e": -1.49, "volume_Å³": 25.0, "moment_μB": 0.0, "atoms_near": "Ni -1.62 1.91 -0.35; Zr 0.92 -1.48 1.93; Ni -0.37 0.96 -2.46; Zr 1.27 -1.08 -2.21; Zr -0.39 1.79 2.13; Zr -2.12 -1.67 -0.85; Zr 0.90 2.61 -0.94; Ni -1.75 -0.60 2.63; Ni 2.15 0.80 2.29; Zr 3.48 0.24 0.04; Zr -3.34 0.67 0.94; Ni -2.80 0.59 -2.11; Ni 0.11 -3.58 0.37"}, "moving_most_across_the_top": "the guest", "at_the_end": {"neighbours": {"Ni": {"count": 4, "shortest_Å": 2.5, "mean_Å": 2.79}, "Zr": {"count": 6, "shortest_Å": 2.65, "mean_Å": 2.91}}, "charge_e": -1.46, "volume_Å³": 24.7, "moment_μB": 0.0}, "jump_Å": 2.36, "neighbours_left_behind": 5, "other_atoms_that_moved_over_1_Å": ["Ni 1.6"], "band": [[0.0, 0.0], [0.1, 0.07], [0.3, 0.01], [0.8, 0.14], [1.2, 0.33], [1.8, 0.49], [2.0, 0.45], [2.4, 0.37]], "other_bands'_tops_eV": ["0.49", "0.61", "0.81 (unfinished)", "0.81 (unfinished)", "0.83 (unfinished)"], "moved_with_spin": false, "rise_in_the_cell's_pressure_from_start_to_top_GPa": -0.1}}, {"cell": 3, "took_the_site_of_a_host_atom": "Ni", "solution_energy_eV": {"r²SCAN": -0.5, "PBEsol": -0.57, "RPBE": -0.42}, "barrier_eV": {"r²SCAN": 1.21, "PBEsol": 1.24, "RPBE": 1.04}, "top_over_the_element_eV": {"r²SCAN": 0.71, "PBEsol": 0.67, "RPBE": 0.61}, "end_over_start_eV": {"r²SCAN": 0.37, "PBEsol": 0.33, "RPBE": 0.32}, "log10_of_the_hop's_rate_per_s": {"100 °C": {"r²SCAN": -3.4, "PBEsol": -3.9, "RPBE": -1.1, "spread": 2.8}, "400 °C": {"r²SCAN": 4.1, "PBEsol": 3.9, "RPBE": 5.4, "spread": 1.5}}, "in_r²SCAN": {"start's_distance_from_the_void_Å": 1.9, "at_the_start": {"neighbours": {"Ni": {"count": 3, "shortest_Å": 2.55, "mean_Å": 2.68}, "Zr": {"count": 7, "shortest_Å": 2.8, "mean_Å": 2.94}}, "charge_e": -1.65, "volume_Å³": 25.4, "moment_μB": 0.0}, "host_atoms_displaced_over_1_Å_at_the_start": {"Ni": 3, "Zr": 1}, "rise_in_the_cell's_pressure_on_insertion_GPa": 1.47, "estimated_change_at_a_relaxed_volume_eV": {"solution_energy": -0.08, "barrier": -0.05}, "at_the_top": {"neighbours": {"Ni": {"count": 4, "shortest_Å": 2.58, "mean_Å": 2.73}, "Zr": {"count": 6, "shortest_Å": 2.7, "mean_Å": 2.91}}, "charge_e": -1.4, "volume_Å³": 23.3, "moment_μB": 0.0, "atoms_near": "Ni 0.32 0.43 -2.52; Ni 0.66 -1.77 1.84; Zr -1.52 0.42 2.18; Zr 1.23 2.37 -0.39; Ni -1.34 2.34 0.39; Zr 1.04 -2.46 -0.64; Zr -2.49 -1.18 -0.71; Zr 2.82 -0.04 0.86; Ni 1.09 1.70 2.17; Ni -0.84 -2.32 -2.43; Zr -1.69 2.32 -2.02"}, "moving_most_across_the_top": "Ni, 2.6 Å from the guest", "at_the_end": {"neighbours": {"Ni": {"count": 4, "shortest_Å": 2.62, "mean_Å": 2.68}, "Zr": {"count": 7, "shortest_Å": 2.82, "mean_Å": 2.9}}, "charge_e": -1.53, "volume_Å³": 23.2, "moment_μB": 0.0}, "jump_Å": 2.12, "neighbours_left_behind": 4, "other_atoms_that_moved_over_1_Å": ["Ni 1.8", "Zr 1.7", "Ni 1.3", "Ni 1.2", "Zr 1.1"], "band": [[0.0, 0.0], [0.1, 0.24], [0.4, 0.55], [0.8, 0.95], [1.2, 1.17], [1.6, 0.91], [1.9, 0.67], [2.1, 0.55], [2.1, 0.5], [2.1, 0.39], [2.1, 0.35]], "other_bands'_tops_eV": ["1.17", "1.91", "1.41 (unfinished)", "1.91 (unfinished)"], "moved_with_spin": false, "rise_in_the_cell's_pressure_from_start_to_top_GPa": 0.4}}, {"cell": 3, "took_the_site_of_a_host_atom": "Zr", "barrier_eV": {"r²SCAN": 0.83, "PBEsol": 0.83, "RPBE": 0.78}, "end_over_start_eV": {"r²SCAN": 0.32, "PBEsol": 0.27, "RPBE": 0.27}, "log10_of_the_hop's_rate_per_s": {"100 °C": {"r²SCAN": 1.6, "PBEsol": 1.7, "RPBE": 2.4, "spread": 0.8}, "400 °C": {"r²SCAN": 6.9, "PBEsol": 7.0, "RPBE": 7.3, "spread": 0.4}}, "host_settled_by_eV": {"r²SCAN": 0.12}, "in_r²SCAN": {"start's_distance_from_the_void_Å": 1.2, "at_the_start": {"neighbours": {"Ni": {"count": 4, "shortest_Å": 2.57, "mean_Å": 2.72}, "Zr": {"count": 7, "shortest_Å": 2.75, "mean_Å": 2.98}}, "charge_e": -1.41, "volume_Å³": 22.7, "moment_μB": 0.0, "atoms_near": "Ni 1.60 1.33 1.52; Ni -0.03 2.58 -0.04; Zr -0.03 -1.37 -2.39; Zr -2.44 1.38 0.25; Ni -2.34 -0.51 -1.52; Zr 0.86 -1.23 2.41; Ni -1.86 -0.37 2.18; Zr 2.84 -0.65 -0.10; Zr -1.50 -2.48 0.42; Ni 1.15 -2.82 0.35; Zr -0.46 1.66 -2.55; Zr -0.61 2.02 2.79"}, "host_atoms_displaced_over_1_Å_at_the_start": {"Ni": 1, "Zr": 1}, "rise_in_the_cell's_pressure_on_insertion_GPa": 1.61, "estimated_change_at_a_relaxed_volume_eV": {"solution_energy": -0.1, "barrier": -0.03}, "at_the_top": {"neighbours": {"Ni": {"count": 3, "shortest_Å": 2.55, "mean_Å": 2.7}, "Zr": {"count": 8, "shortest_Å": 2.7, "mean_Å": 3.05}}, "charge_e": -1.53, "volume_Å³": 24.3, "moment_μB": 0.0, "atoms_near": "Ni -0.54 2.44 -0.49; Ni 1.80 1.53 1.18; Zr 0.59 -1.42 2.22; Zr -0.61 -1.38 -2.27; Zr -2.64 0.87 -0.17; Zr 2.60 -1.08 -0.63; Ni -2.05 -0.62 1.96; Zr 1.92 2.09 -1.43; Ni 0.87 -3.14 0.07; Zr -1.01 1.87 2.47; Zr -1.81 -2.76 0.34; Zr -0.98 1.52 -3.02"}, "moving_most_across_the_top": "Ni, 4.1 Å from the guest", "at_the_end": {"neighbours": {"Ni": {"count": 3, "shortest_Å": 2.57, "mean_Å": 2.65}, "Zr": {"count": 7, "shortest_Å": 2.76, "mean_Å": 2.93}}, "charge_e": -1.53, "volume_Å³": 23.6, "moment_μB": 0.0}, "jump_Å": 2.22, "neighbours_left_behind": 5, "other_atoms_that_moved_over_1_Å": ["Ni 2.8", "Ni 2.2", "Zr 1.9", "Ni 1.7"], "band": [[0.0, 0.0], [0.1, 0.13], [0.5, 0.5], [0.6, 0.8], [1.1, 0.78], [1.8, 0.64], [2.2, 0.3]], "other_bands'_tops_eV": ["1.28", "1.68", "1.41 (unfinished)", "1.41 (unfinished)", "1.46 (unfinished)"], "moved_with_spin": false, "rise_in_the_cell's_pressure_from_start_to_top_GPa": 0.24}}], "run_times": ["a search for paths on the learned potential PET-MAD-S 1.6 (101 atoms): 1,933 s on 16 vCPUs (Intel Xeon).", "r²SCAN relaxations and elastic bands in our DFT code, for a guest in a void, 17 runs (101 atoms): 33 to 153 s each on one H200.", "searches for saddles and their ends with the learned potential PET-MAD, and not DFT, 8 runs (101 atoms): 1,267 to 2,772 s each on 16 vCPUs (AMD EPYC, Intel Xeon).", "searches for lower electronic states, and single points in r²SCAN, PBEsol and RPBE, in our DFT code, 9 runs (100 to 101 atoms): 38 to 139 s each on one H200.", "a search for paths on the learned potential PET-MAD-S 1.6, 3 runs (101 atoms): 1,394 to 1,685 s each on 4 vCPUs (AMD EPYC, Intel Xeon).", "r²SCAN relaxations and elastic bands in our DFT code, for a guest in a void (101 atoms): 30 s on one H100.", "searches for lower electronic states, and single points in r²SCAN, PBEsol and RPBE, in our DFT code (101 atoms): 123 s on one H100.", "r²SCAN relaxation of an element's crystal in our DFT code (1 atoms): 7 s on 8 vCPUs (AMD EPYC).", "PBEsol relaxation of an element's crystal in our DFT code (1 atoms): 7 s on 8 vCPUs (AMD EPYC).", "RPBE relaxation of an element's crystal in our DFT code (1 atoms): 7 s on 8 vCPUs (AMD EPYC)."]}